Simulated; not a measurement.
{"formula": "Ba4In2Te2Se5", "space_group": "P4/mbm", "property": "band gap", "method": {"name": "HSE06, without phonons or spin–orbit coupling, but for the values that name the coupling", "program": "dft", "known_error": "In our tests on 150 semiconductors to which it gave 1 to 4 eV, HSE06 missed the measured gap by 0.3 eV on average, and was up to about 1 eV too narrow in ionic ones."}, "notes": ["HSE06's band edges were sought on its k-mesh, at points where the ground state's bands lie at or near their edges, and where its own levels pointed to a narrower gap. So a place that symmetry doesn't fix is usually taken from those bands, and is only rough.", "The change that spin–orbit coupling makes to the gap is from HSE06 made self-consistent with it.", "HSE06's band edges weren't searched for again with the coupling, so its gap with that may really be narrower.", "In our tests on 16 gaps under 4 eV, HSE06 with the coupling was 0.2 eV narrower than measured on average, and it can be 1 eV narrower in an ionic crystal.", "Coordinates of k are in the reciprocal axes of the conventional cell."], "caution": "The crystal's structure or ground state is in some doubt; see the notes after the results.", "structure": {"cell": {"a": 8.605, "c": 11.338}, "sites": [["Ba", "4e", 0, 0, 0.2867], ["Ba", "4g", 0.155, 0.655, 0], ["In", "4f", 0, 0.5, 0.345], ["Te", "4h", 0.1815, 0.6815, 0.5], ["Se", "2a", 0, 0, 0], ["Se", "8k", 0.3408, 0.8408, 0.1977]], "relaxed_in": "r²SCAN+rVV10", "starting_structure": "a calculated one from the Materials Project"}, "values": {"band_gap_eV": 2.66, "gap_type": "indirect", "valence_top_at": "near k = (0.17, 0.17, 0)", "conduction_bottom_at": "near k = (0.25, 0.25, 0.5)", "least_direct_gap_eV": 2.71, "least_direct_gap_at": "Γ", "band_gap_with_spin_orbit_eV": 2.49, "gap_type_with_spin_orbit": "indirect, but nearly direct", "least_direct_gap_with_spin_orbit_eV": 2.52}, "ground_state": {"method": "r²SCAN+rVV10", "program": "dft", "energy_above_hull_meV_per_atom": 0, "band_gap_eV": 2.18, "band_gap_with_spin_orbit_eV": 2.04, "magnetic_order": "none"}, "notes_on_the_results": {"notes": ["At their nearest, the two edges' k-points lie 0.29 Å⁻¹ apart.", "The remaining notes are on the crystal's structure and ground state.", "The ground state's band edges weren't searched for again with spin–orbit coupling, so its gap with that may be too wide."]}, "run_times": {"this_property": ["HSE06 single point with band energies (26 atoms, 18 k-points, bands at 6 k-points): 48 s on 32 vCPUs (Intel Xeon).", "HSE06 single point with band energies (26 atoms, 4 k-points, bands at 3 k-points): 45 s on 16 vCPUs (Intel Xeon).", "HSE06+SOC single point with band energies (26 atoms, 4 k-points, bands at 3 k-points): 9.3 min on 16 vCPUs (AMD EPYC).", "Together these used 3.1 vCPU-hours."]}}